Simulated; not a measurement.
{"formula": "Cu2ZnSnSe3S", "space_group": "P1", "property": "electric field gradients and quadrupole couplings", "method": {"name": "r²SCAN", "program": "dft", "known_error": "In our tests on 74 crystals, 83 quadrupole couplings of various elements lay typically 10% from the measured ones, and within 25% four times in five, though small ones can be far off."}, "notes": ["The gradients are for atoms at rest. Vzz is the tensor's principal value of largest size. A coupling is the size of eQVzz/h, for the isotope's tabulated quadrupole moment Q (Stone, IAEA, INDC(NDS)-0833, 2021). A site's number counts its element's sites in the structure's order.", "Spin–orbit coupling is left out, which can move the gradients at and beside Sn. In our tests it moved some heavy elements' by next to nothing, and Bi's in Bi₂Se₃ by over half.", "The remaining notes are on the crystal's structure and ground state.", "The ground state's two gaps alone don't show whether spin–orbit coupling has inverted the bands.", "r²SCAN puts Cu's and Ag's filled d levels too high, so such a compound's gap is typically 0.6 to 1.1 eV too narrow, and can close."], "caution": "Some of these results are doubtful; see the notes after them.", "values": {"sites": {"Cu1": {"Vzz_1e21_V_per_m2": -1.51, "asymmetry": 0.21, "Vzz_axis": "at 14° to its shortest bond (to S)", "isotope": "63Cu", "quadrupole_coupling_size_MHz": 8.05, "highest_NQR_line_MHz": 4.06}, "Cu2": {"Vzz_1e21_V_per_m2": 1.74, "asymmetry": 0.9, "Vzz_axis": "at 74° to its shortest bond (to S)", "isotope": "63Cu", "quadrupole_coupling_size_MHz": 9.25, "highest_NQR_line_MHz": 5.22}, "Zn": {"Vzz_1e21_V_per_m2": -0.76, "asymmetry": 0.42, "isotope": "67Zn", "quadrupole_coupling_size_MHz": 2.23, "highest_NQR_line_MHz": 0.648}, "Sn": {"Vzz_1e21_V_per_m2": 1.69, "asymmetry": 0.12}, "Se1": {"Vzz_1e21_V_per_m2": 25.1, "asymmetry": 0.37}, "Se2": {"Vzz_1e21_V_per_m2": 25.2, "asymmetry": 0.3}, "Se3": {"Vzz_1e21_V_per_m2": 25.3, "asymmetry": 0.28}, "S": {"Vzz_1e21_V_per_m2": 9.9, "asymmetry": 0.32, "isotope": "33S", "quadrupole_coupling_size_MHz": 16.6, "highest_NQR_line_MHz": 8.45}}}, "structure": {"cell": {"a": 5.624, "b": 5.628, "c": 6.874, "alpha": 114.06, "beta": 113.92, "gamma": 90.15}, "sites": [["Cu", "1a", 0, 0, 0], ["Cu", "1a", 0.2948, 0.7635, 0.5278], ["Zn", "1a", 0.5274, 0.4821, 0.0081], ["Sn", "1a", 0.7695, 0.2396, 0.5152], ["Se", "1a", 0.1619, 0.6408, 0.775], ["Se", "1a", 0.3737, 0.3729, 0.254], ["Se", "1a", 0.9129, 0.8533, 0.2542], ["S", "1a", 0.6445, 0.1124, 0.771]], "relaxed_in": "r²SCAN", "starting_structure": "a calculated one from the Materials Project"}, "ground_state": {"method": "r²SCAN", "program": "dft", "energy_above_hull_meV_per_atom": 16, "magnetic_order": "none"}, "notes_on_the_results": {"notes": ["By Löwdin's projections, Cu1's d orbitals hold 9.81 electrons, and dxy + dx²−y² − (dxz + dyz)/2 − dz² is +0.01, with z along the axis of Vzz; Cu2's d orbitals hold 9.81 electrons, and dxy + dx²−y² − (dxz + dyz)/2 − dz² is +0.02, with z along the axis of Vzz. These counts move charge from anions to cations, so they compare only between sites with like neighbours, and to about 0.03 electron. A positive imbalance makes Vzz more positive, but uneven p orbitals, which aren't counted, often outweigh it.", "Where the asymmetry is near 1, Vzz's sign and axis say little."]}, "run_times": {"this_property": ["r²SCAN single point with electric field gradients (8 atoms, 294 k-points): 17 s on 16 vCPUs (AMD EPYC).", "r²SCAN single point (8 atoms, 294 k-points): 24 s on 16 vCPUs (AMD EPYC).", "Together these used 11 vCPU-minutes."]}}